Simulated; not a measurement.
{"formula": "Fr2KAmF6", "space_group": "Fm-3m", "property": "band gap", "method": {"name": "HSE06, without phonons or spin–orbit coupling", "program": "our DFT code", "known_error": "We have no test on such magnets, and in our tests on four magnetic dioxides of actinides HSE06 missed the measured gap by 0.3 eV on average."}, "notes": ["The least direct gap is taken within one spin.", "With americium this gap may depend on the code: in our one test, of its diiodide, VASP's was 0.4 eV narrower than our DFT code's.", "Spin–orbit coupling, which is left out, splits a partly filled f shell, and may change this gap markedly.", "The remaining notes are on the crystal's structure and ground state.", "Nearly all the compounds of Am and Fr from which the hull is built are copies of like elements' compounds, so a missing competing phase is likelier than usual.", "A partly filled 5f shell has several states in r²SCAN, and a calculation can end in one that is up to 0.1 eV per atom above the lowest, with another gap and another ranking of the magnetic orders. In our tests against measurement, r²SCAN bound trivalent americium too weakly, by about 0.8 eV for each Am atom, and tetravalent by 0.4. So it can make americium divalent where it really isn't.", "The ground state's moments on americium are the spins alone, without the orbital moments that spin–orbit coupling brings. In trivalent americium, the usual kind, the orbital moment cancels the spin, so americium may really have no moment.", "r²SCAN puts the filled 5f levels of americium too high and the empty ones too low, so the real gap may be much wider than r²SCAN's, as it was by 1.5 to 2 eV in our tests of three dioxides.", "r²SCAN can choose the wrong magnetic order, or give one to a crystal that really has none."], "caution": "The crystal's structure or ground state is in some doubt; see the notes after the results.", "structure": {"cell": {"a": 9.677}, "sites": [["Fr", "8c", 0.25, 0.25, 0.25], ["K", "4a", 0, 0, 0], ["Am", "4b", 0.5, 0.5, 0.5], ["F", "24e", 0.2652, 0, 0]], "relaxed_in": "r²SCAN", "starting_structure": "a guess, made by putting other elements into another crystal's structure, with its cell estimated from like compounds, by learned potentials and a fit to DFT's volumes"}, "values": {"band_gap_eV": 3.69, "gap_type": "indirect", "valence_top_at": "Γ", "conduction_bottom_at": "L", "least_direct_gap_eV": 3.72, "least_direct_gap_at": "L", "band_gap_with_spin_orbit_eV": null}, "ground_state": {"method": "r²SCAN", "program": "our DFT code", "energy_above_hull_meV_per_atom": 0, "band_gap_eV": 0.88, "band_gap_with_spin_orbit_eV": 0.67, "magnetic_order": "ferromagnetic", "kind_of_order_is_decided_in_this_method": false}, "notes_on_the_results": {"notes": ["Both edges belong to the majority spin.", "HSE06 with spin–orbit coupling isn't set up here for magnets. The change that the coupling makes in r²SCAN would leave a gap of 3.47 eV, but what it does to this partly filled shell there needn't hold in HSE06.", "The remaining notes are on the crystal's structure and ground state.", "The magnetic order is undecided, since the lowest states are too close to rank with confidence.", "A distortion to a lower symmetry strains the crystal by up to 0.6% and shifts atoms by up to 0.07 Å, which is averaged out in the structure that is given."]}, "run_times": {"this_property": ["Our DFT code, HSE06 single point with band energies, 2 runs (10 atoms, 3×3×3 k-mesh, bands at 3 k-points, spin-polarised): 3.1 to 4.7 min each on 16 vCPUs (Intel Xeon).", "Our DFT code, PBEsol+U single point, 2 runs (10 atoms, 16 k-points, spin-polarised): 12 to 15 s each on 4 vCPUs (Intel Xeon).", "Our DFT code, PBEsol+U search for the lowest filling of the orbitals (10 atoms, 16 k-points, spin-polarised, light settings): 49 s on 4 vCPUs (Intel Xeon).", "Together these used 2.2 vCPU-hours."]}}